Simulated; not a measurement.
{"formula": "CaMg2ZnF8", "space_group": "Cmmm", "property": "orbital make-up of the electronic states", "method": {"name": "r²SCAN, with Löwdin's projections of the states", "program": "our DFT code", "known_error": "In our tests on 61 crystals, our DFT code and VASP agreed within 0.05 eV on a centre and 1 point on a share nine times in ten, but another choice of orbitals often changes a share by 10 to 60% of itself, and typically moves a centre by 0.1 eV, or by 0.3 for an early metal's d and 0.7 for a metal's p."}, "notes": ["Our DFT code projects the states on free atoms' orbitals, made orthogonal by Löwdin's method, and our own script averages over energy, so counts and shares are approximate.", "A shell's centre is the mean energy of the middle 80% of its filled states, over all its element's atoms, and its marks are the means around their 10% and 90% points. Its count includes its share of the bonds, so a formally empty shell has one too.", "What a shell has below the lowest energy that is counted, as in the 2s bands of N, O and F, is left out, so its count can be short.", "In our tests against measurement (in arXiv:1505.05245 and arXiv:2007.11150), r²SCAN put the d states of Zn and Cd 1.6 to 3.2 eV too high.", "Energies are from the valence-band top, and states are counted down to −12 eV, or −17 for Zn 3d. A shell may have gaps between its marks, so its centre is a mean and needn't be a level. Weight in a distant band can pull a mark far out, and the centre too.", "The shares of the highest filled and the lowest empty state are means over any states that are degenerate with them. Those within 0.3 eV can differ, since a flatter band nearby can outweigh that state.", "The empty d shell of Ca is projected on for the shares, and not for the counts.", "The d shell of Ca is wide enough to take in part of the neighbours' states, so its weight in the filled states can be too high.", "The remaining notes are on the crystal's structure and ground state.", "The gap of a halide in r²SCAN is typically 25 to 35% too narrow, by our tests."], "caution": "Some of these results are doubtful; see the notes after them.", "values": {"filled_shells": {"Zn 3d": {"electrons_per_atom": 10.0, "centre_eV": -2.36, "lower_mark_eV": -3.9, "upper_mark_eV": -0.2}, "F 2p": {"electrons_per_atom": 5.8, "centre_eV": -1.99, "lower_mark_eV": -3.6, "upper_mark_eV": -0.7}}, "shares_within_0.3_eV_of_the_valence_band_top_percent": {"F 2p": 58, "Zn 3d": 41, "the rest": 1}, "shares_within_0.3_eV_of_the_conduction_band_bottom_percent": {"F 2p": 4, "the rest": 96}, "shares_of_the_highest_filled_state_percent": {"F 2p": 62, "Zn 3d": 37, "the rest": 1}, "shares_of_the_lowest_empty_state_percent": {"F 2p": 2, "the rest": 98}}, "structure": {"cell": {"a": 6.734, "b": 6.839, "c": 6.356}, "sites": [["Ca", "2a", 0, 0, 0], ["Mg", "4l", 0, 0.5, 0.2587], ["Zn", "2d", 0, 0, 0.5], ["F", "4i", 0, 0.3228, 0], ["F", "4j", 0, 0.3052, 0.5], ["F", "8o", 0.2081, 0, 0.2709]], "relaxed_in": "r²SCAN", "starting_structure": "a calculated one from the Alexandria database"}, "ground_state": {"method": "r²SCAN", "program": "our DFT code", "energy_above_hull_meV_per_atom": 46, "magnetic_order": "none"}, "notes_on_the_results": {"notes": ["The rest of the states lies in shells that aren't named, such as most elements' outer s, or in no orbital, as between the atoms. At the conduction-band bottom it is so large that the named shells are a poor description. Most metals' empty p shells aren't projected on, so their neighbours' counts and shares take in part of that weight."]}, "run_times": {"this_property": ["Our DFT code, r²SCAN single point with density of states, 2 runs (12 atoms, 144 k-points, 1,296-point k-mesh for the density of states): 13 to 21 s each on 16 vCPUs.", "Of these, the runs added for the analysis of the shells (methods run: r²SCAN) used 3.5 vCPU-minutes.", "Of these, the runs added for the analysis of the band edges (methods run: r²SCAN) used 5.6 vCPU-minutes.", "A calculation may also rest on runs that weren't added for it."]}}